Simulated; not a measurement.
{"material": "amorphous As₃₁Ge₇Se₆₂", "family": "infrared chalcogenide glasses", "design": {"base": "Se", "second": "Ge", "second_percent": 7, "third": "As", "third_percent": 31, "fourth": null, "fourth_percent": 0}, "nominal_atomic_percent": {"As": 31.0, "Ge": 7.0, "Se": 62.0}, "method": "One cell of this glass, which learned potentials quenched from the melt and DFT then relaxed. One cell's values scatter about the glass's. The melts were cooled under a load, which was chosen to bring six trial glasses near their measured densities. So fast a quench leaves more disorder than a real glass has, and the composition may really crystallise or unmix. VASP then calculated the cells in r²SCAN+rVV10 at one k-point, without spin. A cell counts as relaxed if no force is over 0.15 eV/Å. A learned potential proposes how the ions follow a strain or a field, and directions in which it slides are pinned. That can leave one cell's modulus a fifth too high. The moduli are Voigt's averages, an upper bound. Neighbours are counted within 0.4 Å of the sum of their covalent radii but not across four-membered rings, and their means are over the atoms. The mean bond length averages each kind of bond's median. The formation energy is from the elements' crystals and molecules, whose runs had their own cutoff and k-meshes, with no correction. The electrons' responses are plain r²SCAN's. The spectrum is of independent electrons on a finer mesh, with the empty bands raised by HSE06's shift. Tauc's line is fitted where α is 100,000 to 400,000 per cm. The index is at 1550 nm, from that spectrum alone. The index leaves out the defects' absorption, below the Tauc gap or under 0.25 eV in r²SCAN. A nearly gapless cell's index can be a fifth from the others'.", "check_against_measurements": {"summary": "Against measurements on chalcogenide films and glasses, this method's mean error, and its root-mean-square error in a change, were: density 3% low and 4% (32 cases, and 1 with no value); Young's modulus 14% low and 20% (32 cases); index 7% high and 11% (18 cases); dielectric constant κ 4% high and 24% (8 cases, and 2 with no value); Tauc gap 22% low and 29% (27 cases). Over amorphous materials of all sorts, they were 1% high and 2% for 50 bond lengths, and 1% high and 13% for 53 coordination numbers. Between like materials the Tauc gap did no better than predicting no change. There were too few cases to judge dielectric constant κ. No formation energy or thermal conductivity was compared.", "properties": {"density": {"bar": "met", "least_change_taken_as_resolved": "10%"}, "Young's modulus": {"bar": "missed, with an error in a change of 20%, against a bar of 13% and 44% for predicting no change", "least_change_taken_as_resolved": "22%"}, "refractive index": {"bar": "missed, with an error in a change of 11%, against a bar of 3.5% and 22% for predicting no change", "least_change_taken_as_resolved": "13%"}, "mean bond length": {"bar": "missed, with an error in a change of 2.7% among films, against a bar of 2% and 22% for predicting no change", "least_change_taken_as_resolved": "4%"}, "mean coordination number": {"bar": "missed, with an error in a change of 13% (15% among films), against a bar of 10% and 69% for predicting no change", "least_change_taken_as_resolved": "17%"}}, "failed": {"Tauc gap, between like materials": "an error in a change of 29%, against a bar of 9% and 24% for predicting no change"}}, "atoms_in_the_cell": {"As": 32, "Ge": 7, "Se": 64}, "density_g_per_cm3": 4.253, "youngs_modulus_gpa": 13.067, "mean_coordination": 2.447, "mean_bond_length_angstrom": 2.415, "formation_energy_ev_per_atom": -0.062, "static_dielectric_constant": 10.246, "refractive_index": 2.725, "tauc_gap_ev": 1.514, "bulk_modulus_gpa": 11.063, "shear_modulus_gpa": 5.014, "electronic_dielectric_constant": 7.095, "hse06_gap_between_levels_at_gamma_ev": 1.25, "failures": [], "structure_from_the_learned_potential": {"cubic_cell_side_angstrom": 14.57, "positions_angstrom": {"As": [[6.262, 8.231, 0.994], [1.202, 4.437, 7.806], [3.145, 13.299, 9.794], [11.33, 8.577, 12.795], [13.372, 0.655, 6.458], [11.575, 12.756, 13.91], [5.336, 6.242, 12.957], [0.072, 0.143, 13.979], [0.151, 4.176, 13.943], [3.772, 11.302, 12.662], [1.8, 7.657, 7.485], [13.569, 12.721, 6.457], [8.067, 7.514, 4.144], [0.383, 11.718, 13.123], [1.269, 10.061, 5.418], [11.24, 2.979, 12.101], [5.667, 11.216, 6.508], [7.566, 14.072, 4.079], [8.979, 4.221, 1.271], [12.097, 7.61, 8.128], [10.041, 6.736, 7.072], [12.654, 6.408, 0.684], [5.465, 1.548, 2.242], [2.093, 7.077, 14.567], [11.44, 14.081, 3.422], [9.434, 10.079, 6.771], [3.573, 5.913, 10.008], [5.127, 4.438, 5.487], [9.641, 10.497, 10.915], [7.834, 2.327, 13.346], [7.964, 3.38, 3.399], [2.091, 2.396, 1.247]], "Ge": [[1.441, 1.137, 8.683], [6.497, 10.914, 3.205], [13.494, 7.208, 4.132], [2.574, 6.589, 2.999], [7.698, 12.876, 9.199], [10.705, 14.077, 10.703], [8.13, 4.253, 6.703]], "Se": [[13.868, 9.523, 4.019], [6.19, 5.006, 3.342], [3.59, 4.198, 8.249], [12.318, 0.451, 14.414], [9.515, 1.995, 0.456], [7.034, 7.906, 13.29], [13.301, 11.335, 0.274], [9.599, 10.204, 13.336], [10.103, 8.105, 10.741], [6.245, 10.666, 0.861], [6.852, 14.253, 1.723], [11.545, 6.748, 2.799], [3.47, 7.803, 12.733], [7.261, 0.124, 10.679], [8.442, 8.283, 8.008], [8.976, 3.741, 11.754], [2.267, 11.321, 14.543], [13.978, 5.65, 12.197], [0.952, 12.416, 5.098], [12.169, 4.853, 10.854], [8.852, 13.979, 12.232], [9.611, 0.733, 4.427], [10.649, 6.583, 13.923], [6.84, 4.043, 0.189], [3.874, 7.935, 8.719], [1.14, 1.177, 6.322], [0.399, 5.606, 3.108], [0.495, 2.135, 12.699], [4.791, 12.097, 4.353], [8.591, 11.928, 3.744], [2.464, 8.659, 1.833], [8.489, 7.72, 1.769], [3.914, 0.656, 3.9], [0.239, 3.002, 9.475], [2.267, 10.464, 10.842], [0.863, 0.394, 1.644], [5.936, 5.909, 10.636], [3.486, 5.403, 1.106], [3.64, 10.906, 7.515], [6.372, 13.466, 7.384], [3.73, 1.032, 9.164], [0.693, 6.371, 9.199], [13.089, 1.088, 4.123], [7.287, 10.775, 10.279], [12.703, 3.959, 0.665], [2.76, 2.689, 3.556], [0.524, 9.715, 7.714], [9.958, 9.026, 4.666], [3.623, 13.652, 12.138], [0.429, 9.563, 12.013], [6.067, 8.84, 4.274], [9.583, 4.433, 4.806], [6.755, 2.422, 6.395], [9.616, 4.829, 8.491], [3.652, 6.622, 5.027], [11.71, 9.9, 7.632], [13.269, 6.332, 6.318], [11.754, 12.265, 4.997], [12.295, 12.546, 11.613], [0.734, 13.695, 9.679], [10.008, 13.166, 8.623], [11.586, 1.603, 10.116], [6.463, 5.967, 6.803], [4.1, 1.479, 0.257]]}}, "structure_relaxed_by_dft": {"cubic_cell_side_angstrom": 14.593, "positions_angstrom": {"As": [[6.181, 8.305, 1.049], [1.297, 4.618, 7.489], [2.771, 13.356, 9.666], [11.109, 8.59, 13.174], [13.524, 0.641, 5.881], [11.665, 12.913, 14.124], [5.185, 6.306, 13.103], [0.091, 0.35, 13.202], [0.375, 4.463, 13.521], [3.614, 11.279, 12.495], [2.058, 7.994, 7.681], [13.715, 12.753, 6.226], [8.026, 7.46, 4.2], [0.329, 11.737, 13.428], [1.209, 9.953, 5.445], [11.289, 2.975, 12.087], [5.75, 11.228, 6.631], [7.776, 14.045, 4.018], [9.273, 4.962, 1.305], [12.114, 7.558, 8.16], [9.923, 6.762, 7.281], [12.747, 6.261, 0.753], [5.627, 1.473, 2.182], [2.024, 7.133, 0.236], [11.515, 13.924, 3.149], [9.441, 10.059, 6.84], [3.375, 5.793, 10.201], [4.98, 4.573, 5.517], [9.414, 10.641, 11.321], [8.125, 2.477, 13.894], [7.855, 3.091, 3.882], [2.45, 2.369, 0.563]], "Ge": [[1.232, 1.245, 8.375], [6.532, 10.943, 3.288], [13.524, 7.067, 4.273], [2.607, 6.6, 3.183], [7.539, 12.889, 9.499], [10.676, 14.055, 10.885], [8.206, 4.255, 6.792]], "Se": [[13.765, 9.38, 4.135], [6.174, 4.852, 3.442], [3.575, 4.236, 8.322], [12.523, 0.563, 14.322], [10.05, 2.688, 0.726], [6.832, 8.049, 13.32], [13.307, 11.453, 0.587], [9.441, 10.18, 13.749], [10.15, 8.307, 11.014], [6.21, 10.724, 0.943], [7.133, 14.261, 1.654], [11.643, 6.458, 2.887], [3.211, 7.751, 12.839], [7.199, 0.13, 10.985], [8.415, 8.397, 8.228], [8.943, 3.52, 11.865], [2.401, 11.164, 14.537], [13.637, 5.976, 12.116], [1.058, 12.269, 4.895], [12.139, 4.812, 10.705], [8.879, 14.066, 12.477], [9.868, 0.595, 4.398], [10.656, 6.117, 14.064], [7.189, 4.527, 0.268], [3.927, 7.932, 9.204], [1.289, 1.126, 5.985], [0.472, 5.547, 3.28], [0.391, 2.494, 12.138], [4.931, 12.21, 4.465], [8.692, 11.833, 3.795], [2.581, 8.703, 2.092], [8.45, 7.807, 1.804], [3.776, 0.455, 3.372], [14.526, 3.153, 8.85], [1.856, 10.515, 10.831], [1.382, 0.236, 0.628], [5.785, 5.736, 10.853], [3.503, 5.464, 1.277], [3.705, 10.729, 7.505], [6.161, 13.466, 7.71], [3.441, 1.09, 9.18], [0.768, 6.418, 9.024], [13.419, 0.71, 3.475], [7.092, 10.805, 10.6], [13.316, 3.891, 0.594], [2.7, 2.518, 2.971], [0.474, 9.846, 7.779], [9.951, 8.899, 4.772], [3.327, 13.642, 11.994], [0.153, 9.671, 12.195], [6.067, 8.861, 4.339], [9.623, 4.444, 4.888], [7.143, 2.225, 6.067], [9.519, 4.838, 8.706], [3.622, 6.587, 5.299], [11.758, 9.835, 7.575], [13.02, 6.09, 6.367], [11.876, 12.2, 4.825], [12.227, 12.452, 11.809], [0.367, 13.934, 9.475], [9.877, 13.03, 8.888], [11.564, 1.522, 10.136], [6.451, 5.844, 6.977], [4.697, 1.725, 14.535]]}}, "run_times": ["melt and quench on a learned NEP in LAMMPS, and an anneal on PET-MAD-S 1.6, 6 runs (97 to 103 atoms): 962 to 1,204 s each on 4 vCPUs (AMD EPYC).", "r²SCAN+rVV10 relaxation in VASP, 6 runs (97 to 103 atoms): 338 to 2,059 s each on 16 vCPUs (AMD EPYC, Intel Xeon).", "r²SCAN response to a field in VASP, 3 runs (97 to 103 atoms): 1,924 to 2,221 s each on 16 vCPUs (AMD EPYC).", "r²SCAN+rVV10 force constants in VASP, 3 runs (97 to 103 atoms): 623 to 810 s each on 16 vCPUs (AMD EPYC).", "r²SCAN+rVV10 elastic constants in VASP, 6 runs (97 to 103 atoms): 847 to 1,156 s each on 16 vCPUs (AMD EPYC, Intel Xeon).", "HSE06 levels in VASP, 4 runs (97 to 103 atoms): 161 to 304 s each on 16 vCPUs (AMD EPYC, Intel Xeon).", "r²SCAN optical spectrum in VASP, 4 runs (97 to 103 atoms): 365 to 604 s each on 16 vCPUs (AMD EPYC, Intel Xeon).", "r²SCAN response to a field in VASP, with no result: 161 s on 16 vCPUs (AMD EPYC)."]}